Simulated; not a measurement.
{"formula": "Cs3AlSb2", "space_group": "Ibam", "property": "relaxed structure and formation energy", "method": {"name": "r²SCAN+rVV10", "program": "dft"}, "notes": ["A learned potential took the relaxation's first steps, and DFT finished it. No distortion of lower symmetry was looked for, except any that an order of spins or orbitals brings, so the crystal may be unstable against one.", "The values with spin–orbit coupling rest on a further run, with no atom moved. All the others leave it out.", "The hull is built from a list of measured and predicted phases of these elements, in the same method. Most of those were relaxed by a learned potential and then loosely by DFT, which in a few left the potential's cell as it was.", "A label such as Cs1 counts that element's sites, in the structure's order.", "The formation energy is relative to bcc Cs, fcc Al and rhombohedral Sb.", "Our list of phases has no other structure of this formula, so none was compared.", "Without spin–orbit coupling, a narrow gap in r²SCAN+rVV10 of a compound of Sb, Te, Hg or Tl can be too wide as well as too narrow."], "values": {"formation_energy_eV_per_atom": -0.592, "energy_above_hull_meV_per_atom": 17, "cohesive_energy_eV_per_atom": 2.54, "band_gap_eV": 0.9, "gap_is_direct": true, "least_direct_gap_eV": 0.9, "density_g_per_cm3": 4.23, "volume_Å3_per_atom": 43.74, "magnetic_order": "none", "formation_energy_with_spin_orbit_eV_per_atom": -0.593, "band_gap_with_spin_orbit_eV": 0.9, "least_direct_gap_with_spin_orbit_eV": 0.9, "dimensions_of_bonding": 3, "is_polar": false, "nearest_neighbours_Å": {"Al–Sb": 2.76, "Cs–Cs": 3.68, "Cs–Sb": 3.7}, "neighbours": {"Cs1": "6 Cs (2 at 3.68 and 4 at 4.14 Å) and 4 Sb at 3.76 Å", "Cs2": "5 Sb at 3.70 to 4.21 Å, 2 Al at 3.86 Å and 4 Cs (2 at 4.14 and 2 at 4.48 Å)", "Al": "4 Sb at 2.76 Å, 2 Al at 3.68 Å and 4 Cs at 3.86 Å", "Sb": "2 Al at 2.76 Å (83° apart) and 6 Cs at 3.70 to 3.97 Å [1 more Cs at 4.21 Å]"}, "lowest_mixture_of_other_formulas": [{"formula": "Cs6AlSb3", "space_group": "P2_1/m", "share_of_atoms": 0.556, "formation_energy_eV_per_atom": -0.636}, {"formula": "Cs3Al2Sb3", "space_group": "P2_1/m", "share_of_atoms": 0.444, "formation_energy_eV_per_atom": -0.575, "structure_is_by_analogy": true}], "energy_above_that_mixture_meV_per_atom": 17}, "structure": {"cell": {"a": 8.883, "b": 16.055, "c": 7.36}, "sites": [["Cs", "4a", 0, 0, 0.25], ["Cs", "8j", 0.2209, 0.3279, 0], ["Al", "4b", 0.5, 0, 0.25], ["Sb", "8j", 0.1678, 0.5887, 0]], "relaxed_in": "r²SCAN+rVV10", "before_relaxation": {"source": "a calculated one from the Open Quantum Materials Database", "space_group": "Ibam", "cell": {"a": 9.206, "b": 16.259, "c": 7.507}, "sites": [["Cs", "4a", 0, 0, 0.25], ["Cs", "8j", 0.2002, 0.3256, 0], ["Al", "4b", 0.5, 0, 0.25], ["Sb", "8j", 0.1695, 0.5846, 0]]}}, "notes_on_the_results": {"notes": ["No moments survive from a start with parallel spins.", "The band gap is direct, at Γ."], "on_the_method": {"known_error": "On compounds with a large volume per atom in our tests, it missed measured formation enthalpies by 0.06 eV per atom and volumes by 1.7% on average. Its competing phases and elements may have used any of our builds. Put on one zero, their energies agreed within 0.13 meV per atom in nine of ten, but about one magnetic run in fifty ended in another state."}}, "run_times": {"relaxation_and_ground_state": ["The learned potential PET-MAD, first guess at the structure, which DFT may not use (12 atoms): 12 s on 4 vCPUs (AMD EPYC).", "r²SCAN+rVV10 single point, 2 runs (12 atoms): 16 s (32 k-points) and 22 s (3×3×3 k-mesh, spin-polarised) on 4 vCPUs (Intel Xeon).", "r²SCAN+rVV10 relaxation, 2 runs (12 atoms): 7 s (32 k-points, 7 steps) and 9 s (75 k-points, 2 steps) on 16 vCPUs.", "r²SCAN+rVV10 single point with band energies (12 atoms, 48 k-points, bands at 62 k-points): 22 s on 16 vCPUs (Intel Xeon).", "r²SCAN+rVV10 single point with band energies (12 atoms, 48 k-points, bands at 4 k-points): 22 s on 4 vCPUs (Intel Xeon).", "r²SCAN+rVV10+SOC single point with band energies (12 atoms, 32 k-points, bands at 11 k-points): 10 s on 16 vCPUs (AMD EPYC).", "Together these used 18 vCPU-minutes."]}}